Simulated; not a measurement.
{"formula": "Sr3Ag4Sn4", "space_group": "Immm", "property": "electric field gradients and quadrupole couplings", "method": {"name": "r²SCAN", "program": "dft", "known_error": "In our tests on 74 crystals, 83 quadrupole couplings of various elements lay typically 10% from the measured ones, and within 25% four times in five, though small ones can be far off."}, "notes": ["The gradients are for atoms at rest. Vzz is the tensor's principal value of largest size. A coupling is the size of eQVzz/h, for the isotope's tabulated quadrupole moment Q (Stone, IAEA, INDC(NDS)-0833, 2021). A site's number counts its element's sites in the structure's order.", "Spin–orbit coupling is left out, which can move the gradients at and beside Sn. In our tests it moved some heavy elements' by next to nothing, and Bi's in Bi₂Se₃ by over half."], "caution": "The crystal's structure or ground state is in some doubt; see the notes after the results.", "values": {"sites": {"Sr1": {"Vzz_1e21_V_per_m2": 4.51, "asymmetry": 0.1, "Vzz_axis": "along b", "isotope": "87Sr", "quadrupole_coupling_size_MHz": 33.2, "highest_NQR_line_MHz": 5.53}, "Sr2": {"Vzz_1e21_V_per_m2": 1.73, "asymmetry": 0.27, "Vzz_axis": "along c", "isotope": "87Sr", "quadrupole_coupling_size_MHz": 12.8, "highest_NQR_line_MHz": 2.12}, "Ag1": {"Vzz_1e21_V_per_m2": 15.7, "asymmetry": 0.53}, "Ag2": {"Vzz_1e21_V_per_m2": -5.02, "asymmetry": 0.33}, "Sn1": {"Vzz_1e21_V_per_m2": -16.5, "asymmetry": 0.49}, "Sn2": {"Vzz_1e21_V_per_m2": 15.4, "asymmetry": 0.08}}}, "structure": {"cell": {"a": 4.363, "b": 4.805, "c": 28.818}, "sites": [["Sr", "2a", 0, 0, 0], ["Sr", "4j", 0.5, 0, 0.3539], ["Ag", "4i", 0, 0, 0.4512], ["Ag", "4j", 0.5, 0, 0.1893], ["Sn", "4i", 0, 0, 0.2531], ["Sn", "4j", 0.5, 0, 0.094]], "relaxed_in": "r²SCAN", "starting_structure": "a calculated one from the Alexandria database"}, "ground_state": {"method": "r²SCAN", "program": "dft", "energy_above_hull_meV_per_atom": 73, "magnetic_order": "none"}, "notes_on_the_results": {"notes": ["At Ag1, Ag2, Sn1 and Sn2, a coarser mesh of k-points may change the gradient by up to a quarter, or by 0.04 × 10²¹ V/m² where it is small.", "The remaining notes are on the crystal's structure and ground state.", "Another structure of this formula, one from Alexandria in space group Immm too but with its atoms arranged differently, lies 41 meV per atom below the crystal."]}, "run_times": {"this_property": ["r²SCAN single point with electric field gradients (11 atoms, 675 k-points): 31 s on 16 vCPUs (Intel Xeon).", "r²SCAN single point with electric field gradients (11 atoms, 288 k-points): 69 s on 4 vCPUs (Intel Xeon).", "Together these used 13 vCPU-minutes."]}}